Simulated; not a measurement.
{"formula": "LiS2", "space_group": "P2_1/c", "property": "band gap", "method": {"name": "HSE06, without phonons or spin–orbit coupling, but for the values that name the coupling", "program": "dft", "known_error": "In our tests on 150 semiconductors to which it gave 1 to 4 eV, HSE06 missed the measured gap by 0.3 eV on average, and was up to about 1 eV too narrow in ionic ones."}, "notes": ["Coordinates of k are in the reciprocal axes of the conventional cell."], "caution": "The crystal's structure or ground state is in some doubt; see the notes after the results.", "values": {"band_gap_eV": 2.73, "gap_type": "direct", "valence_top_at": "zone-boundary point k = (0.5, 0, 0)", "conduction_bottom_at": "zone-boundary point k = (0.5, 0, 0)", "least_direct_gap_eV": 2.73, "band_gap_with_spin_orbit_eV": 2.73}, "structure": {"cell": {"a": 5.215, "b": 10.963, "c": 7.871, "beta": 94.73}, "sites": [["Li", "4e", 0.2328, 0.2217, 0.129], ["Li", "4e", 0.2631, 0.5822, 0.1462], ["S", "4e", 0.1871, 0.5969, 0.7137], ["S", "4e", 0.2034, 0.1041, 0.8471], ["S", "4e", 0.245, 0.0607, 0.3525], ["S", "4e", 0.2675, 0.7383, 0.8846]], "relaxed_in": "r²SCAN", "starting_structure": "a calculated one from the Open Quantum Materials Database"}, "ground_state": {"method": "r²SCAN", "program": "dft", "energy_above_hull_meV_per_atom": 39, "band_gap_eV": 2.03, "magnetic_order": "none"}, "notes_on_the_results": {"notes": ["Spin–orbit coupling doesn't change the gap in r²SCAN on this structure, and so is taken not to change HSE06's.", "The remaining notes are on the crystal's structure and ground state.", "Learned potentials relaxed some other structures of this formula and put them higher, and DFT didn't calculate them, so one may still be lower."]}, "run_times": {"this_property": ["HSE06 single point with band energies (24 atoms, 24 k-points, bands at 5 k-points): 20 s on 16 vCPUs (Intel Xeon).", "r²SCAN+SOC single point with band energies (24 atoms, 24 k-points, with a search for the band edges over many further k-points): 36 s on 16 vCPUs (Intel Xeon).", "Together these used 15 vCPU-minutes.", "Of these, the runs added for a study of the band edges with spin–orbit coupling (methods run: r²SCAN+SOC) used 9.6 vCPU-minutes.", "A calculation may also rest on runs that weren't added for it."]}}